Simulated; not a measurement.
{"formula": "Ca(OH)2", "space_group": "C2/c", "property": "band gap", "method": {"name": "HSE06, without phonons or spin–orbit coupling, but for the values that name the coupling", "program": "dft"}, "values": {"band_gap_eV": 6.25, "gap_type": "direct", "valence_top_at": "Γ", "conduction_bottom_at": "Γ", "least_direct_gap_eV": 6.25, "band_gap_with_spin_orbit_eV": 6.25}, "structure": {"cell": {"a": 9.551, "b": 7.06, "c": 6.177, "beta": 111.8}, "sites": [["Ca", "8f", 0.183, 0.1305, 0.2169], ["O", "8f", 0.0994, 0.171, 0.527], ["O", "8f", 0.1576, 0.4097, 0.9974], ["H", "8f", 0.0418, 0.2512, 0.5905], ["H", "8f", 0.0824, 0.4954, 0.4253]], "relaxed_in": "r²SCAN", "starting_structure": "a calculated one from the Open Quantum Materials Database"}, "ground_state": {"method": "r²SCAN", "program": "dft", "energy_above_hull_meV_per_atom": 20, "band_gap_eV": 5.14, "magnetic_order": "none"}, "notes_on_the_results": {"notes": ["Spin–orbit coupling doesn't change the gap in r²SCAN on this structure, and so is taken not to change HSE06's.", "The remaining notes are on the crystal's structure and ground state.", "The crystal lies 20 meV per atom above another structure of this formula, a measured one (COD 1001769) in space group P-3m1."], "on_the_method": {"known_error": "In our tests on 19 crystals other than halides to which it gave over 6 eV, HSE06 missed the measured gap, mostly an edge of absorption, by 0.65 eV on average, and was usually too narrow."}}, "run_times": {"this_property": ["HSE06 single point with band energies (20 atoms, 30 k-points, bands at 4 k-points): 11 s on 16 vCPUs (AMD EPYC).", "r²SCAN+SOC single point with band energies (20 atoms, 48 k-points, with a search for the band edges over many further k-points): 10 s on 16 vCPUs (AMD EPYC).", "Together these used 5.6 vCPU-minutes.", "Of these, the runs added for a study of the band edges with spin–orbit coupling (methods run: r²SCAN+SOC) used 2.7 vCPU-minutes.", "A calculation may also rest on runs that weren't added for it."]}}